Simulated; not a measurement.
{"kind": "the pinning of a ferroelectric domain wall by a point defect", "material": "AlN", "phase": "wurtzite (P6₃mc), whose non-polar parent has flat hexagonal layers. That phase is assumed, and needn't be the stable one, nor switch in practice", "condition": "a bulk crystal strained across its polar axis, by +2% in both directions, with c relaxed, as in a film", "wall": "180° wall on (21-30), an IDB* with a kink every 2½ cells, whose step moves those kinks", "defect": "a vacancy of N, with a charge of +1", "site": "at (0.667, 0.333, 0) of the non-polar parent's cell", "method": "Plane-wave PAW DFT at 0 K, with no applied field and no zero-point energy, in our DFT code, whose builds are named with the runs below. The main method is r²SCAN+rVV10, on whose forces the structures were relaxed. The periodic cell has 216 sites and two walls, and is 28 Å long. Its vectors are held at the clean cell's, midway through a step. The defect repeats every 8.4 Å along the wall, one to 82 Å², and every energy is for that area. A uniform background balances its charge, with no correction. Its images make a charged sheet, whose field can attract a wall that is more polarisable than a domain. One wall was put at 8 places, 1.0 Å apart. At each, the defect began on its own site, wherever the switching had carried that, and its diffusion wasn't searched. Deep in a domain the defect lies 8.6 Å or more from either wall. Each time DFT relaxed it, the learned potential PET-MAD then relaxed 11 shaken copies, and DFT tried the lowest other forms that it found, and those from the wall's other places, if any. A wall's stated distance leaves out any slide or lean of under a fifth of a step. At its lowest place, the host's moves and any empty site count from a clean cell whose wall lies only about there, which can shift them by 0.1 Å or more. A climbing elastic band joins each place to the next. It began on the clean wall's path, and on another too where PET-MAD found a lower one from other orders of the moving rows. The values in r²SCAN, PBEsol, LDA and HSE06 are single points on the main method's structures, stretched to each one's own lattice, which tend to agree better than separate relaxations would. Our DFT code's energies are on a shifted 2×2×1 k-mesh, at a cutoff of 540 eV (510 in HSE06). Its search for lower electronic states was on for each of those points. They began as closed shells, and all of the main method's were also tested with spin.", "numerical_checks": "For 55 cases in AlN, GaN and ZnO, a cell of 1.5 or 2 times the area, with longer columns, changed 54 bindings by 0.012 eV on average (7% of their mean size, and 0.15 eV at most, though some under 0.04 eV rose by half or more), and one by 0.22 eV, or 46% (GaN's N vacancy with a charge of +3, which took another form in the wider cell). But the barrier through the defect, less the clean wall's, fell in 46 of the 47 that have one, on average by about 100% of its mean size, and in nine enough to change its sign. For three defects in PbTiO₃, at 2.25 times the area, those two changes were 27% and 87%. For six at HfO₂'s Pbca wall, at twice the area, they were 7% and 104%, and for a charged vacancy the second changed sign. At another of HfO₂'s (010) walls three bindings fell by 8 to 38%, most for a charged vacancy that had held the wall partway through a step. So barriers, and such bindings, hold only for the cell that is named. Other walls of fluorites, and the niobates, hadn't been compared so. In 16 cases VASP's bindings on the same structures differed by 4% on average. Three times as many shaken copies changed none of 15 defects in AlN, HfO₂ and PbTiO₃ by over 1 meV, but shakes can miss a lower form altogether. Only fluorites can have had such starts, and the method says if they did. ", "series": ["The 180° wall on (21-30), an IDB* with a kink every 2½ cells, whose step moves those kinks, in AlN, a bulk crystal strained across its polar axis, by +2% in both directions, with c relaxed, as in a film, with a defect at (0.667, 0.333, 0) of the non-polar parent's cell, in a supercell of 216 sites, changing the defect", "The 180° wall on (21-30), an IDB* with a kink every 2½ cells, whose step moves those kinks, in AlN, with a vacancy of N, with a charge of +1, at (0.667, 0.333, 0) of the non-polar parent's cell, changing the biaxial strain"], "lab_check": "No measured barrier or binding energy was found, nor any directly measured wall energy, so those are unchecked. The main method met five of six marks on walls' structure and gap, which were set beforehand. At GaN's (10-10) wall one domain's Ga layers lie 7.5 pm along c from the other's N layers, against a measured 8 ± 1 (7% less), and the wall expands by 4.7 pm, against 0 ± 4, which is the miss (1.7% of the planes' spacing; Labat et al., doi:10.1021/acsnano.5b03857). That plane is lower than (11-20), as is seen. The gap there is unchanged within 0.4%, where luminescence suggests a fall of 0.55% (arXiv:1607.04036). That met its mark only barely, so small changes of a gap shouldn't be trusted. In GaN with 31% Sc, the steps between facing columns are 2% larger for the metals, and 15% smaller for N, than those imaged in a film that its authors modelled at that share (arXiv:2312.08645).", "frame": "The wall lies in the xy plane, with the domain A above it and B below, and a step moves it upwards, so that B grows. From the non-polar parent, A's cations are shifted against its anions towards +x, and B's towards −x, and at a 90° wall both towards +z as well. A row is a line of atoms along x.", "meanings": "The binding energy is how far the lowest of the wall's places lies below the defect deep in the domain that it prefers. It's about zero or negative for a defect that repels the wall. The highest climb is the largest rise from any place to a later one as the wall passes, where steps beyond those calculated are taken to have the clean barrier.", "binding_energy_eV": {"r²SCAN+rVV10": 0.191, "r²SCAN": 0.186, "PBEsol": 0.172, "LDA": 0.179, "HSE06": 0.178}, "energy_deep_in_B_less_that_deep_in_A_eV": {"r²SCAN+rVV10": 0.0, "r²SCAN": 0.0, "PBEsol": 0.0, "LDA": 0.0, "HSE06": 0.0}, "clean_wall's_barrier_eV": {"r²SCAN+rVV10": 0.835, "r²SCAN": 0.843, "PBEsol": 0.752, "LDA": 0.779, "HSE06": 0.824}, "barrier_of_the_step_through_the_defect_upwards_and_downwards_eV": {"r²SCAN+rVV10": [0.514, 0.515], "r²SCAN": [0.538, 0.539], "PBEsol": [0.432, 0.432], "LDA": [0.435, 0.436], "HSE06": [0.502, 0.503]}, "highest_climb_to_pass_the_defect_upwards_and_downwards_eV": {"r²SCAN+rVV10": [1.027, 1.055], "r²SCAN": [1.029, 1.06], "PBEsol": [0.924, 0.948], "LDA": [0.958, 0.981], "HSE06": [1.002, 1.035]}, "agreement": "The methods agree on the sign of the defect's binding energy to the wall, and span 10% of the largest value. The methods agree on the sign of the barrier of the step through the defect, as the mean of its two directions, less the clean wall's, and span 11% of the largest value. The methods agree on the sign of the highest climb to pass the defect, in the harder direction, less the clean wall's barrier, and span 11% of the largest value.", "as_the_wall_passes": {"states": ["defect deep in A", "wall 3.8 Å below the defect", "top of band 1", "wall 2.8 Å below the defect", "top of band 2", "wall 1.7 Å below the defect", "top of band 3", "wall 0.7 Å below the defect", "top of band 4", "wall 0.3 Å above the defect", "top of band 5", "wall 1.4 Å above the defect", "top of band 6", "wall 2.4 Å above the defect", "top of band 7", "wall 3.5 Å above the defect", "defect deep in B"], "energies_eV": {"r²SCAN+rVV10": [0.0, -0.002, 0.864, 0.02, 0.858, 0.006, 0.696, -0.191, 0.324, -0.191, 0.65, -0.19, 0.698, 0.01, 0.828, -0.023, 0.0], "r²SCAN": [0.0, -0.002, 0.874, 0.023, 0.871, 0.01, 0.71, -0.185, 0.353, -0.186, 0.661, -0.186, 0.711, 0.013, 0.834, -0.023, 0.0], "PBEsol": [0.0, -0.001, 0.776, 0.016, 0.766, 0.0, 0.619, -0.171, 0.261, -0.172, 0.588, -0.169, 0.624, 0.007, 0.748, -0.019, 0.0], "LDA": [0.0, -0.001, 0.802, 0.015, 0.792, -0.001, 0.641, -0.179, 0.256, -0.179, 0.607, -0.177, 0.646, 0.007, 0.774, -0.019, 0.0], "HSE06": [0.0, -0.002, 0.857, 0.025, 0.856, 0.015, 0.705, -0.173, 0.328, -0.174, 0.65, -0.178, 0.702, 0.014, 0.815, -0.023, 0.0]}}, "in_r²SCAN+rVV10": {"clean_wall_energy_mJ_per_m2": 263, "single_domain": {"lattice_Å": {"a": 3.166, "c": 4.914}, "tensile_stress_GPa": {"a": 9.0, "c": 0.0}, "change_of_polarisation_as_the_wall_passes_by_Berry_phases_µC_per_cm2": 251.0}, "deep_in_A": {"a vacancy of N": {"distances_of_the_nearest_counter_ions_from_the_empty_site_Å": [1.96, 1.98, 1.99, 2.0, 3.02]}, "furthest_move_of_a_host_atom": "Al, by 0.09 Å"}, "deep_in_B": {"a vacancy of N": {"distances_of_the_nearest_counter_ions_from_the_empty_site_Å": [1.96, 1.98, 1.99, 2.0, 3.02]}, "furthest_move_of_a_host_atom": "Al, by 0.09 Å"}, "at_the_lowest_of_the_wall's_places": {"a vacancy of N": {"distances_of_the_nearest_counter_ions_from_the_empty_site_Å": [1.9, 1.96, 1.99, 2.03, 3.01]}, "furthest_move_of_a_host_atom": "Al, by 0.11 Å"}}, "from_the_last_filled_level_to_the_first_empty_one_on_the_k-mesh_deep_in_A_deep_in_B_and_at_the_lowest_place_eV": {"about": "The charged sheet bends the bands across this cell, which can narrow these by 1 eV or more, and in a squat cell its images can widen them. So they're neither the crystal's gap nor a lone defect's level.", "r²SCAN+rVV10": [3.84, 3.84, 3.76], "HSE06": [4.42, 4.42, 4.3], "with_the_walls_and_no_defect": {"r²SCAN+rVV10": 5.22, "HSE06": 5.98}}, "structure_in_r²SCAN+rVV10": {"about": "The atoms within 3.9 Å of the defect at the lowest of the wall's places, in Å from it.", "atoms": ["Al -0.508 -1.794 -0.359", "Al -0.550 1.238 -1.421", "Al 0.102 0.630 1.885", "Al 2.029 -0.008 0.004", "N 1.992 0.600 1.776", "Al -3.006 -0.008 -0.005", "N -2.426 -1.759 -0.346", "N -2.427 1.191 -1.356", "N 2.432 -1.785 -0.341", "N 2.455 1.194 -1.364", "N 0.017 0.592 -3.094", "N 0.020 -2.392 -2.061", "N 0.003 2.983 -1.038", "N -0.425 -2.997 1.105", "N -0.452 2.397 2.122", "N -0.453 -0.604 3.164", "N -2.882 0.607 1.792", "Al 0.103 3.602 0.766", "Al -0.545 -1.200 -3.458", "Al 1.917 -2.396 -2.072", "Al 1.920 0.590 -3.115", "Al 0.115 -2.396 2.826", "Al 1.934 2.992 -1.050"]}, "run_times": ["r²SCAN+rVV10 relaxation of the unit cell in our DFT code, with starts or steps proposed by the learned potential PET-MAD, and its Berry phases, 2 runs (4 atoms): 26 to 32 s each on 8 vCPUs (AMD EPYC).", "r²SCAN+rVV10 relaxations and elastic bands of a clean wall in our DFT code, with starts or steps proposed by the learned potential PET-MAD (108 atoms): 899 s on 8 vCPUs (AMD EPYC).", "r²SCAN+rVV10 single points in our DFT code, with a search for lower electronic states (108 atoms): 88 s on 8 vCPUs (AMD EPYC).", "r²SCAN+rVV10 relaxations and elastic bands of the clean wall in the defect's cell, in our DFT code, with starts or steps proposed by the learned potential PET-MAD (216 atoms): 2,197 s on 16 vCPUs (AMD EPYC).", "r²SCAN+rVV10 relaxations of the defect with the wall at one place, in our DFT code, with starts or steps proposed by the learned potential PET-MAD, 10 runs (215 atoms): 84 to 352 s each on 16 vCPUs (AMD EPYC, Intel Xeon).", "r²SCAN+rVV10 relaxations in our DFT code, where the defect's forms at the wall's places differed, from each other's: 11 s on 16 vCPUs (Intel Xeon).", "r²SCAN+rVV10 elastic bands of one step of the wall, in our DFT code, with starts or steps proposed by the learned potential PET-MAD, 7 runs (215 atoms): 542 to 1,660 s each on 16 vCPUs (AMD EPYC, Intel Xeon, Intel Xeon 6975P-C).", "r²SCAN+rVV10 single points in our DFT code, with a search for lower electronic states, 2 runs (215 to 216 atoms): 529 to 2,517 s each on 16 vCPUs (Intel Xeon).", "r²SCAN relaxation of the unit cell in our DFT code, with starts or steps proposed by the learned potential PET-MAD, and its Berry phases, 2 runs (4 atoms): 22 to 35 s each on 8 vCPUs (AMD EPYC).", "r²SCAN single points in our DFT code, with a search for lower electronic states, 2 runs (215 to 216 atoms): 340 to 759 s each on 16 vCPUs (AMD EPYC, AMD EPYC 9R45).", "PBEsol relaxation of the unit cell in our DFT code, with starts or steps proposed by the learned potential PET-MAD, and its Berry phases, 2 runs (4 atoms): 20 to 24 s each on 8 vCPUs (AMD EPYC).", "PBEsol single points in our DFT code, with a search for lower electronic states, 2 runs (215 to 216 atoms): 293 to 374 s each on 16 vCPUs (AMD EPYC, Intel Xeon).", "LDA relaxation of the unit cell in our DFT code, with starts or steps proposed by the learned potential PET-MAD, and its Berry phases, 2 runs (4 atoms): 17 to 24 s each on 8 vCPUs (AMD EPYC).", "LDA single points in our DFT code, with a search for lower electronic states, 2 runs (215 to 216 atoms): 282 to 375 s each on 16 vCPUs (Intel Xeon, Intel Xeon 6975P-C).", "HSE06 relaxation of the unit cell in our DFT code, with starts or steps proposed by the learned potential PET-MAD, 2 runs (4 atoms): 19 to 27 s each on 8 vCPUs (AMD EPYC).", "HSE06 single points in our DFT code, with a search for lower electronic states (216 atoms): 6,564 s on 16 vCPUs (Intel Xeon).", "HSE06 single points in our DFT code, with a search for lower electronic states (215 atoms): 176 s on one H100."]}